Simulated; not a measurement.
{"material": "amorphous SiO₂/largely crystalline HfO₂ with an oxide layer of 50% V and 50% Y, at 3.6×10¹⁴ cations/cm²", "family": "thinner and thicker dipole layers between amorphous silica and largely crystalline hafnia", "design": {"dopant": "V", "codopant": "Y", "share": 50, "cations": 4}, "added_cations_1e14_per_cm2": {"V": 1.81, "Y": 1.81}, "method": "Learned potentials made this structure. NEP89 quenched the two films, and PET-MAD relaxed them, and then, with every mass set to 25 u, melted the middle of the stack at 5000 K, held it at 3200 K for 4.5 ps, cooled it to 1400 K in 9 ps and then to 100 K, and relaxed it. r²SCAN at 500 eV (PAW, Γ point, dipole correction) then relaxed it for up to 12 steps, towards 0.12 eV/Å. Atoms tagged 0 stayed where the potentials put them, and those tagged 2 moved as one body. The undoped stacks' and crystalline oxides' values were calculated beforehand in the DFT code, with the same PAW files. A threshold shift is the vacuum step of a blank, which is the same stack with a layer of HfO₂, less this stack's. The blank's layer has as many cations as this one. What HSE06 adds to the blank is taken from a blank with eight. No cell was tested for whether bonds still join the silica to the hafnia.", "check_against_measurements": "At this dose the method failed its check. With La, Al and Y, mean shifts from the blank were 0.165 V off, where predicting no shift gives 0.166, though the three came out in the measured order. From the stack with no layer, which wasn't the check's zero, they were 0.05 V off. The measured values were interpolated or scaled from other doses, and the other elements and quantities are unchecked at this one. No measured shift was compared for V. Measured with Y alone, in other stacks: −0.14 V for 0.1 nm of its oxide, and −0.22 V for 0.7 nm (Zheng et al., IEEE Transactions on Electron Devices, 2022).", "limits": "There is no silicon channel, gate metal or fixed charge, and the layer was put at the interface by hand. The potentials have no explicit long-range electrostatics. PET-MAD's energies favour large dipoles more than r²SCAN's do, so it probably exaggerates differences between layers. The slab's free faces can set its gap. The melt's height is fixed by an assumed volume for each oxide, which the added thickness mostly repeats.", "note": "This is one small glass. Its step scatters from glass to glass by 0.6 to 1.2 V, depending on the layer, so only the mean of many is a prediction. A state's shares are as the DFT code divides it among the atoms, and another division would give other shares.", "zero_of_the_shifts": "The blank only adds HfO₂ to HfO₂, which should shift nothing, yet its vacuum step lies 0.21 ± 0.05 V from that of the stack with no layer, for an unknown cause. So the zero of these shifts is unsure by about that much, and those from the blank were mostly more negative than the measured ones. This layer's mean shift is negative from the blank and positive from the stack with no layer, so the calculation doesn't show which way it moves a threshold.", "threshold_shift_of_all_cells_V": {"mean": -0.202, "standard_error": 0.075, "cells": 128, "mean_from_the_stack_with_no_layer": 0.011}, "r2SCAN": {"vacuum_step_hafnia_less_silica_eV": -1.882, "slab_gap_eV": 2.432, "highest_filled_state_shares": {"Si": 0.05, "O": 0.95, "Hf": 0.0, "Y": 0.0, "V": 0.0}, "lowest_empty_state_shares": {"Si": 0.0, "O": 0.26, "Hf": 0.04, "Y": 0.0, "V": 0.7}, "threshold_shift_V": 0.28, "largest_force_left_eV_per_angstrom": 0.117, "dopants": {"V": {"effective_coordination_number": 3.67, "oxygen_bond_angstrom": 1.729, "share_of_its_oxygens_on_Si": 0.12, "share_of_its_oxygens_on_Hf": 0.75}, "Y": {"effective_coordination_number": 4.47, "oxygen_bond_angstrom": 2.222, "share_of_its_oxygens_on_Si": 0.25, "share_of_its_oxygens_on_Hf": 0.62}}, "Si_O_Si_bridges": 44, "oxygens_on_one_Si": 8, "O_O_bonds": 0}, "structure_from_the_learned_potentials": {"cell_angstrom": [10.5, 10.5, 28.0], "elements": "Si Si O O Si O O Si O Si Si Si O O O O Si Si O O O O Si O O O O O Si O Si O O O O O Si O Si O Si O O O O O O O O O Si O Si Si Si Si O Si O O O O O Si Si O O O O O O Si O O O O O O Hf O O O O O Hf O O Hf O Hf O O Hf O O O Hf Hf O Hf Hf O O Hf O O O O Hf Hf O Hf Hf Hf O O O O Hf O O O O O O O Hf O Hf Hf O O Hf O O O O Hf Hf Hf O Hf O O O O Y O V Y O O O O V O", "tags": "100111101110010111010010101001011010100111000111111010001110000100111010112212212112222221111121121222211212222121211112221111112122212121211122111111111111", "positions_angstrom": [[6.78, 9.924, 14.505], [10.06, 7.42, 6.283], [2.42, 7.739, 7.421], [3.379, 8.18, 9.801], [1.135, 0.607, 14.286], [0.641, 3.656, 9.333], [6.238, 3.154, 10.09], [6.4, 3.985, 6.829], [6.595, 0.747, 11.085], [2.514, 1.589, 11.687], [9.104, 10.458, 13.004], [7.18, 6.887, 5.976], [9.618, 8.591, 7.334], [8.628, 1.472, 13.472], [2.889, 2.609, 8.345], [0.408, 9.318, 9.542], [1.151, 4.29, 10.745], [7.633, 3.876, 9.595], [6.654, 5.325, 5.886], [8.878, 6.231, 13.005], [2.307, 5.9, 5.625], [6.117, 7.909, 5.246], [3.752, 5.199, 11.306], [0.992, 3.598, 6.819], [2.172, 5.54, 10.962], [8.722, 7.001, 5.417], [9.451, 7.416, 10.712], [6.251, 1.048, 8.393], [8.091, 9.01, 7.699], [6.671, 3.281, 14.962], [3.432, 8.661, 8.271], [1.907, 0.574, 10.607], [4.177, 4.423, 9.942], [0.709, 1.144, 8.266], [2.011, 3.067, 11.362], [4.889, 4.062, 7.399], [9.146, 5.964, 11.452], [2.571, 5.163, 8.1], [4.986, 8.916, 5.871], [2.91, 8.422, 12.574], [1.449, 0.001, 9.164], [9.294, 10.085, 11.453], [0.806, 8.001, 5.379], [0.138, 6.085, 7.043], [6.625, 2.439, 6.248], [5.633, 0.086, 13.551], [8.376, 2.351, 9.617], [3.928, 4.451, 12.718], [0.051, 10.098, 13.667], [8.086, 5.14, 10.486], [3.921, 8.107, 11.328], [2.778, 10.134, 8.264], [9.48, 8.99, 10.264], [1.266, 2.675, 8.154], [3.678, 4.028, 8.465], [6.469, 0.862, 6.768], [4.536, 6.623, 11.458], [5.324, 0.236, 11.95], [8.01, 9.423, 13.598], [7.447, 4.266, 8.028], [7.717, 10.283, 6.712], [4.834, 8.659, 7.477], [3.55, 8.438, 5.184], [6.86, 1.666, 9.787], [1.484, 5.181, 6.874], [7.299, 7.582, 7.462], [10.366, 4.849, 11.541], [8.206, 9.344, 9.278], [0.466, 1.459, 15.476], [5.354, 0.035, 5.843], [5.063, 9.252, 11.397], [2.321, 7.546, 5.806], [4.943, 5.159, 16.505], [8.998, 0.011, 18.034], [3.632, 4.291, 22.765], [6.078, 7.785, 22.812], [7.496, 1.321, 19.273], [6.397, 6.033, 21.0], [7.514, 0.785, 21.28], [1.448, 4.476, 15.274], [3.676, 6.03, 20.804], [2.97, 0.777, 18.888], [2.568, 7.636, 19.151], [8.931, 9.533, 20.804], [7.515, 4.284, 21.286], [8.885, 7.786, 22.761], [3.631, 0.786, 22.755], [2.266, 7.782, 21.282], [6.073, 0.781, 22.805], [1.206, 4.197, 17.336], [5.438, 10.006, 18.083], [8.085, 2.603, 16.973], [1.151, 7.555, 17.332], [10.193, 4.344, 18.791], [8.879, 0.787, 22.757], [5.065, 7.366, 18.333], [2.843, 8.354, 14.572], [10.179, 6.033, 22.389], [0.453, 2.159, 18.008], [2.266, 4.284, 21.286], [4.931, 9.531, 22.384], [6.396, 2.535, 20.998], [1.151, 9.534, 21.002], [6.498, 4.103, 17.337], [9.506, 8.291, 16.883], [6.076, 4.28, 22.816], [1.21, 7.491, 15.196], [8.925, 2.538, 20.804], [4.928, 6.032, 22.392], [2.263, 0.785, 21.285], [3.676, 2.541, 20.806], [8.921, 5.963, 18.497], [7.517, 7.783, 21.286], [3.912, 2.618, 18.681], [1.147, 6.033, 20.995], [3.62, 8.433, 16.572], [2.396, 5.896, 17.318], [10.32, 5.861, 16.913], [9.137, 2.554, 18.751], [8.883, 4.291, 22.762], [3.679, 9.531, 20.8], [1.146, 2.534, 20.995], [1.57, 9.542, 17.682], [4.145, 6.811, 14.706], [2.499, 4.139, 19.113], [7.742, 4.243, 19.066], [1.637, 0.934, 17.023], [7.867, 7.861, 19.014], [10.178, 9.532, 22.391], [3.828, 5.885, 18.756], [0.828, 7.781, 22.812], [0.822, 0.785, 22.814], [4.928, 2.534, 22.391], [5.117, 4.298, 18.91], [0.826, 4.281, 22.812], [7.425, 5.903, 17.056], [3.635, 7.784, 22.754], [3.665, 9.272, 18.517], [10.177, 2.534, 22.389], [5.373, 7.213, 16.332], [7.297, 0.59, 15.54], [6.852, 0.676, 17.541], [6.402, 9.532, 20.992], [8.925, 6.035, 20.804], [10.421, 7.616, 19.023], [5.495, 2.207, 17.466], [3.57, 4.651, 14.76], [1.897, 1.426, 13.163], [9.199, 8.848, 18.43], [10.209, 5.747, 14.632], [6.276, 8.694, 15.401], [9.209, 3.735, 14.883], [2.794, 2.69, 16.943], [4.105, 1.292, 11.772], [8.126, 2.497, 14.962], [2.309, 10.314, 15.13]]}, "structure_after_r2SCAN": {"cell_angstrom": [10.5, 10.5, 28.0], "elements": "Si Si O O Si O O Si O Si Si Si O O O O Si Si O O O O Si O O O O O Si O Si O O O O O Si O Si O Si O O O O O O O O O Si O Si Si Si Si O Si O O O O O Si Si O O O O O O Si O O O O O O Hf O O O O O Hf O O Hf O Hf O O Hf O O O Hf Hf O Hf Hf O O Hf O O O O Hf Hf O Hf Hf Hf O O O O Hf O O O O O O O Hf O Hf Hf O O Hf O O O O Hf Hf Hf O Hf O O O O Y O V Y O O O O V O", "tags": "100111101110010111010010101001011010100111000111111010001110000100111010112212212112222221111121121222211212222121211112221111112122212121211122111111111111", "positions_angstrom": [[6.807, 9.546, 14.316], [10.06, 7.42, 6.283], [2.42, 7.739, 7.421], [3.378, 8.076, 9.76], [1.145, 0.28, 14.198], [0.684, 3.631, 9.391], [6.336, 3.125, 10.149], [6.4, 3.985, 6.829], [6.629, 0.686, 11.063], [2.527, 1.444, 11.688], [9.135, 10.192, 12.887], [7.18, 6.887, 5.976], [9.618, 8.591, 7.334], [8.658, 1.187, 13.366], [2.889, 2.609, 8.345], [0.446, 9.233, 9.444], [1.221, 4.2, 10.82], [7.71, 3.806, 9.558], [6.654, 5.325, 5.886], [8.824, 6.11, 12.973], [2.307, 5.9, 5.625], [6.117, 7.909, 5.246], [3.878, 5.086, 11.295], [0.992, 3.598, 6.819], [2.281, 5.418, 11.023], [8.722, 7.001, 5.417], [9.542, 7.336, 10.693], [6.251, 1.048, 8.393], [8.091, 9.01, 7.699], [6.652, 2.862, 14.887], [3.432, 8.661, 8.271], [1.884, 0.495, 10.584], [4.245, 4.336, 9.915], [0.709, 1.144, 8.266], [2.009, 2.943, 11.457], [4.889, 4.062, 7.399], [9.209, 5.899, 11.444], [2.571, 5.163, 8.1], [4.986, 8.916, 5.871], [3.004, 8.254, 12.497], [1.432, -0.029, 9.13], [9.393, 10.027, 11.328], [0.806, 8.001, 5.379], [0.138, 6.085, 7.043], [6.625, 2.439, 6.248], [5.646, -0.182, 13.463], [8.417, 2.272, 9.529], [4.105, 4.243, 12.629], [0.064, 9.787, 13.556], [8.264, 5.032, 10.427], [4.004, 7.982, 11.242], [2.778, 10.134, 8.264], [9.538, 8.893, 10.185], [1.266, 2.675, 8.154], [3.678, 4.028, 8.465], [6.469, 0.862, 6.768], [4.656, 6.512, 11.391], [5.36, 0.096, 11.877], [8.011, 9.122, 13.337], [7.447, 4.266, 8.028], [7.717, 10.283, 6.712], [4.834, 8.659, 7.477], [3.55, 8.438, 5.184], [6.898, 1.625, 9.784], [1.484, 5.181, 6.874], [7.299, 7.582, 7.462], [10.481, 4.822, 11.673], [8.212, 9.271, 9.283], [0.467, 1.086, 15.411], [5.354, 0.035, 5.843], [5.128, 9.141, 11.239], [2.321, 7.546, 5.806], [4.954, 4.732, 16.369], [9.025, -0.535, 17.86], [3.662, 3.745, 22.566], [6.107, 7.239, 22.614], [7.526, 0.781, 19.08], [6.427, 5.488, 20.802], [7.544, 0.24, 21.082], [1.474, 3.994, 15.072], [3.706, 5.484, 20.606], [3.013, 0.25, 18.697], [2.587, 7.094, 18.946], [8.961, 8.987, 20.605], [7.544, 3.739, 21.088], [8.915, 7.24, 22.563], [3.661, 0.24, 22.557], [2.295, 7.237, 21.084], [6.102, 0.235, 22.607], [1.224, 3.667, 17.114], [5.484, 9.482, 17.925], [8.148, 2.121, 16.8], [1.16, 7.022, 17.169], [10.211, 3.82, 18.552], [8.908, 0.242, 22.558], [5.058, 6.881, 18.127], [2.858, 7.976, 14.459], [10.209, 5.487, 22.191], [0.499, 1.602, 17.932], [2.295, 3.739, 21.088], [4.96, 8.985, 22.186], [6.426, 1.99, 20.8], [1.181, 8.988, 20.804], [6.516, 3.612, 17.141], [9.459, 7.73, 16.726], [6.106, 3.734, 22.618], [1.241, 7.056, 15.037], [8.954, 1.993, 20.606], [4.958, 5.486, 22.194], [2.292, 0.239, 21.086], [3.705, 1.995, 20.607], [8.945, 5.443, 18.284], [7.547, 7.237, 21.088], [3.944, 2.106, 18.493], [1.176, 5.487, 20.797], [3.709, 8.053, 16.371], [2.42, 5.373, 17.101], [10.358, 5.363, 16.713], [9.17, 2.031, 18.575], [8.913, 3.745, 22.564], [3.708, 8.985, 20.601], [1.175, 1.988, 20.796], [1.586, 9.002, 17.512], [4.133, 6.396, 14.562], [2.526, 3.626, 18.918], [7.766, 3.717, 18.877], [1.666, 0.413, 16.913], [7.862, 7.313, 18.846], [10.208, 8.987, 22.193], [3.861, 5.363, 18.537], [0.857, 7.235, 22.614], [0.851, 0.239, 22.615], [4.957, 1.988, 22.193], [5.142, 3.78, 18.719], [0.856, 3.735, 22.614], [7.458, 5.394, 16.866], [3.664, 7.238, 22.556], [3.705, 8.741, 18.344], [10.206, 1.988, 22.191], [5.41, 6.781, 16.119], [7.376, 0.148, 15.383], [6.865, 0.163, 17.358], [6.431, 8.986, 20.794], [8.954, 5.49, 20.605], [10.434, 7.082, 18.852], [5.533, 1.699, 17.29], [3.596, 4.216, 14.642], [1.938, 1.174, 13.158], [9.194, 8.31, 18.268], [10.258, 5.331, 14.412], [6.302, 8.279, 15.164], [9.181, 3.403, 14.755], [2.824, 2.188, 16.771], [4.121, 1.14, 11.743], [8.145, 2.123, 14.858], [2.293, 9.926, 15.017]]}, "run_times": ["melt and quench of 2 cells with the learned potential PET-MAD, 64 runs (156 atoms): 1,928 to 7,287 s each on 4 vCPUs (AMD EPYC, Intel Xeon).", "r²SCAN relaxation, 128 runs (156 atoms): 80 to 894 s each on 16 vCPUs (AMD EPYC, Intel Xeon).", "HSE06 single point, 4 runs (156 atoms): 507 to 569 s each on 16 vCPUs (AMD EPYC)."]}